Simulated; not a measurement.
{"material": "amorphous Ta₅₈Y₃₁Hf₁₁ oxide", "nominal_atomic_percent": {"Hf": 3.51, "O": 68.1, "Ta": 18.5, "Y": 9.89}, "how_its_cells_were_made": "The learned potential PET-MAD-S 1.6 cooled 6 melts of about 99 atoms (starting temperature 4000 to 4500 K) at 89 to 99 K/ps, with its pressure corrected to DFT's, to 45% of their starting temperature, and then to 300 K in a few ps. VASP, in r²SCAN+rVV10 without spin, then relaxed each glass's atoms and volume at 0 K. Springs kept the hot anions from pairing. So fast a quench leaves more disorder than a real glass has, and the composition may really crystallise or unmix.", "cell": "Number 4 of 6. One cell's values scatter about the glass's.", "atoms_in_the_cell": {"Hf": 3, "O": 66, "Ta": 18, "Y": 10}, "structure": {"method": "A learned potential's quench, last relaxed in r²SCAN+rVV10 by our DFT code.", "cubic_cell_side_angstrom": 10.798, "positions_angstrom": {"Hf": [[7.85, 9.56, 10.1], [8.81, 6.16, 1.34], [0.86, 3.51, 3.26]], "O": [[2.95, 10.8, 0.93], [7.06, 7.1, 0.71], [3.3, 7.67, 2.53], [6.54, 2.57, 9.99], [4.95, 9.36, 6.54], [6.94, 8.01, 9.0], [7.21, 0.92, 4.03], [10.63, 1.56, 3.12], [2.17, 2.63, 4.77], [6.44, 9.83, 0.81], [3.56, 4.71, 6.13], [5.71, 6.32, 3.07], [0.03, 9.56, 3.88], [9.2, 9.98, 8.69], [0.91, 8.74, 1.61], [9.52, 2.66, 10.18], [5.74, 3.49, 3.9], [9.16, 8.45, 0.67], [5.92, 3.01, 6.82], [1.95, 5.31, 3.09], [10.18, 5.88, 10.68], [8.44, 0.43, 0.43], [3.68, 2.03, 10.46], [3.31, 1.66, 7.05], [5.96, 9.79, 3.24], [3.52, 7.21, 5.16], [5.22, 0.93, 5.4], [5.98, 5.5, 5.58], [10.6, 4.31, 4.72], [6.8, 8.03, 5.06], [8.09, 2.23, 1.99], [5.04, 6.56, 8.21], [10.63, 6.75, 2.64], [6.22, 10.41, 8.94], [8.44, 2.83, 5.24], [0.17, 7.64, 8.7], [10.4, 3.72, 1.67], [9.38, 8.09, 6.33], [1.99, 2.41, 1.93], [1.57, 4.75, 9.06], [8.73, 10.24, 2.79], [6.77, 4.91, 8.51], [5.09, 5.34, 0.06], [0.07, 2.69, 6.82], [5.69, 1.59, 1.75], [4.11, 3.85, 8.53], [7.92, 5.09, 2.79], [9.29, 4.84, 8.3], [8.48, 2.57, 7.74], [7.77, 10.44, 6.06], [3.2, 8.29, 8.02], [0.4, 0.7, 0.57], [10.59, 10.76, 6.56], [1.49, 1.98, 9.11], [4.8, 8.02, 10.36], [8.47, 7.54, 3.19], [8.62, 5.62, 5.52], [0.99, 10.19, 8.91], [0.31, 5.41, 6.86], [1.12, 8.2, 6.25], [2.19, 6.23, 0.32], [4.16, 3.71, 1.81], [2.53, 10.27, 5.29], [3.52, 0.82, 3.29], [3.74, 10.51, 9.12], [7.76, 4.89, 0.01]], "Ta": [[7.24, 6.33, 4.31], [7.98, 3.49, 9.31], [3.3, 1.16, 5.24], [2.98, 8.57, 6.21], [5.12, 4.91, 7.24], [9.57, 4.0, 6.42], [6.32, 6.31, 9.87], [7.14, 0.34, 2.01], [10.43, 9.06, 7.44], [9.86, 8.7, 2.43], [9.83, 1.97, 1.21], [0.06, 5.82, 8.95], [4.95, 8.9, 8.72], [1.74, 6.95, 1.89], [3.77, 1.8, 1.6], [6.59, 2.43, 5.11], [2.11, 0.42, 9.96], [6.31, 9.86, 5.17]], "Y": [[4.03, 5.34, 4.04], [10.29, 1.23, 8.42], [2.07, 3.53, 7.26], [5.01, 1.59, 8.64], [6.4, 3.83, 1.64], [5.33, 8.16, 1.78], [10.61, 6.69, 5.12], [1.47, 10.79, 2.55], [3.19, 4.34, 10.52], [9.45, 0.46, 4.74]]}}, "density": {"method": "The volume that VASP's r²SCAN+rVV10 gave after the learned potential's quench.", "known_error": "It was 4% from the measured density (root mean square) in 45 oxide glasses and dense films.", "g_per_cm3": 7.57}, "thermal_conductivity": {"method": "Calculated by the harmonic theory of Allen and Feldman, in r²SCAN+rVV10 without spin, by our plane-wave PAW DFT code. That relaxed the cell's atoms again at its volume, to 0.003 eV/Å, and found its force constants by perturbation theory, at 500 eV and Γ. They were interpolated to 4×4×4 wavevectors, with the long-ranged forces of the Born charges. A mode's diffusivity sums its couplings to the others by the heat flux, and we gave that sum's delta function a Gaussian's standard deviation of 1.1 meV, which is four spacings of the lower half of the modes. The modes have Bose–Einstein statistics, and the structure is frozen at every temperature. Anharmonicity, the long free paths of sound waves, any electrons' heat and a film's interfaces are left out.", "known_error": "It usually reads low, and it failed its check on films. For about 55 bulk oxide glasses at room temperature, it gave a median 0.8 of the measured value, and 0.65 to 1.1 for eight in ten. About a quarter of those were measured as diffusivities, which we multiplied by our own heat capacities. For 19 oxide and nitride films the median was 0.8 too, but that range was 0.5 to 1.6, and it predicted the changes between one laboratory's films no better than assuming none. In–Zn and In–Ga–Zn oxides read 0.45 to 0.75, and no oxide of Hf or Zr could be checked. Other temperatures are nearly unchecked, and the cold values can be much lower still, as Si₃N₄'s was at 100 K.", "at_300_k_w_per_m_k": 0.839, "along_x_y_and_z_at_300_k_w_per_m_k": [0.854, 0.827, 0.835], "by_temperature_w_per_m_k": {"100 K": 0.43, "150 K": 0.585, "200 K": 0.698, "250 K": 0.779, "300 K": 0.839, "400 K": 0.914, "500 K": 0.958, "600 K": 0.984}}, "dielectric_response": {"method": "Perturbation theory in r²SCAN+rVV10 by our DFT code, on a shifted 2×2×2 mesh, with the ions' part from the harmonic modes at Γ. One soft mode can dominate that part in a cell.", "known_error": "These weren't themselves checked against measurements. In 356 oxide cells both constants were a median 2% above those of a method in VASP, whose static constant erred by about 25% against measured oxides. That one was 1.6 to 1.8 times too high for five of nine films with much La or Zr, and only 0.4 to 0.6 of the four highest measured constants, those of Nb₂O₅, SrTa₂O₆, LaLuO₃ and a bismuth borate.", "electronic_dielectric_constant": 4.34, "static_dielectric_constant": 22.1, "mean_born_charges_e": {"Hf": 5.39, "O": -2.45, "Ta": 5.86, "Y": 4.02}}, "run_times": ["r²SCAN+rVV10 relaxation, perturbation theory with a field and Allen–Feldman sums in our DFT code (97 atoms): 467 s on 16 vCPUs (AMD EPYC)."]}